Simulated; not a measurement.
{"title": "SiH₃(g) + Cl* → SiH₃Cl(g), at a surface Si atom on Cl-covered Si(001)-2×1", "sort": "abstraction by a radical", "process": "epitaxy on Si from the vapour, or its doping, pretreatment or contamination", "equation": "SiH₃(g) + Cl* → SiH₃Cl(g)", "surface": "Cl-covered Si(001)-2×1: rows of dimers, eight to a cell. Each dangling bond bears Cl. The site is a surface Si atom. In the equation, * marks a group on the surface.", "molecules": ["the silyl radical"], "series": [{"series": "abstraction by a radical, as the reaction changes (crystal: Si; face: (001)-2×1; cover of the other sites: Cl; at a surface Si atom)", "what_changes": "the reaction", "here": "SiH₃(g) + Cl* → SiH₃Cl(g)"}, {"series": "abstraction by a radical, as the crystal changes (reaction: SiH₃(g) + Cl* → SiH₃Cl(g); face: (001)-2×1; cover of the other sites: Cl)", "what_changes": "the crystal", "here": "Si, at a surface Si atom"}, {"series": "abstraction by a radical, as the face changes (reaction: SiH₃(g) + Cl* → SiH₃Cl(g); crystal: Si; cover of the other sites: Cl)", "what_changes": "the face", "here": "(001)-2×1, at a surface Si atom"}, {"series": "abstraction by a radical, as the site's atoms change (reaction: SiH₃(g) + Cl* → SiH₃Cl(g); crystal: Si; face: (001)-2×1; cover of the other sites: Cl)", "what_changes": "the site's atoms", "here": "at a surface Si atom"}], "method": {"slab": "The slab has 7 atomic layers, and was built at the bulk's r²SCAN+rVV10 lattice constants. Its lowest two layers are held, as is the underside's ending of H. The top's reconstruction and cover were chosen, and weren't tested against others. For this record DFT relaxed all but the 64 held atoms of the slab's 160 (Si₁₁₂H₃₂Cl₁₆), in a periodic cell of 15.37 by 15.37 Å at 90° (2.36 nm²) that is 27.5 Å high.", "dft": "Plane-wave PAW DFT in our DFT code, with a cutoff of 510 eV (around which the plane waves fade out), the single k-point (0.25, 0.25), Gaussian smearing of 0.02 eV and a dipole correction. Each gas is one molecule in a box, at the same cutoff. Structures were converged on r²SCAN+rVV10's own forces, to 0.03 eV/Å unless a doubt says otherwise, by our optimiser, in which a learned potential only chooses the next point. Each energy is then a single point with a search for lower electronic states, magnetic ones included. The values in HSE06-D3(BJ), rev-vdW-DF2 and RPBE are such single points on r²SCAN+rVV10's structures, and not those methods' own minima or saddles. RPBE has no dispersion term, so can put a state that dispersion binds, as it does a large adsorbed molecule, far too high.", "search": "Paths were searched with the potential PET-MAD (PET-MAD-S 1.6, learned from r²SCAN without spin), with D3(BJ) added. From 1 choice of reacting atoms it relaxed 80 poses with the bonds half made, tried to climb from 16 of them to saddles, and drove the bonds from 10 other starts, and found 10 paths, repeats included. One of the lowest paths was then tried in DFT. Each saddle has a negative curvature in DFT, and was followed down on both sides. A lower path, or another reaction altogether, may exist. Any barrier between the gas and the path's start wasn't searched for in DFT.", "clusters": "A value “on a cluster” is the slab's in HSE06-D3(BJ), plus the named method's less HSE06-D3(BJ)'s on H12ClSi5, which is cut from each structure around the reacting atoms, with H on its 9 cut bonds. A gas is its own cluster. Those runs are our DFT code's, all-electron and scalar-relativistic, with the functionals in x2c-TZVPPall with added diffuse functions, and with no counterpoise correction. CCSD(T) is on restricted Hartree–Fock orbitals, with a frozen core and frozen natural orbitals, in x2c-TZVPPall, and MP2 adds the step to x2c-QZVPPall with diffuse functions, without extrapolating. Whatever the cluster leaves out, such as most of a molecule's binding by dispersion, stays the hybrid's. As a test of the cut, the change from r²SCAN+rVV10 to HSE06-D3(BJ) in the barrier differs by 0.02 eV between cluster and slab, or 19% of that value.", "zero_point_terms": "They are harmonic, from the vibrations of 9 atoms at and around the reacting bonds, with all the others held. Each is for r²SCAN+rVV10's own states, and needn't suit a method whose value is between others.", "warnings": "The optimiser's points go through the program's interface for dynamics, which can warn of a trajectory's energy whenever the search jumps to an unrelated structure. A real change of electronic state at a given structure shows against its single point, and is then listed as a doubt."}, "known_errors": ["This sort of step missed our check against measurements. Against 3 measured activation energies for an H atom to take hydrogen from silicon or diamond, with zero-point terms added and the lowest of our mechanisms for each, r²SCAN+rVV10 was off by 0.15 eV on average (131% of their mean size), and too low in each. Most of that error is diamond's, as silicon has almost no barrier.", "In 94 random steps of this kind, a second search with two to four times the tries found a path more than 0.1 eV lower, or one with no barrier, in 6, where barriers averaged 1.0 eV. Six slower ones hadn't ended, and neither search can find a mechanism that wasn't among its routes.", "On our structures, mostly of non-metals, VASP's single points repeated 133 of r²SCAN+rVV10's barriers to 0.008 eV on average (1% of their mean size), and 159 reaction energies to 0.012 eV (1%). A finer k-mesh moved such values by under 0.01 eV on average (under 1%), and by 0.17 eV at most.", "Energies are electronic ones, extrapolated to no smearing, with no zero-point, thermal or entropy terms and no spin–orbit coupling. They hold for this slab and coverage, and the slab's size wasn't varied for this case."], "doubts": ["Some of these results are doubtful; see the notes after them."], "reacting_bonds": {"site_and_mechanism": "the radical bonds to the Cl atom", "bonds_to_form": ["Si161–Cl159"], "bonds_to_break": ["Si11–Cl159"]}, "outcome": "One saddle was found on the path. The path's largest rise is from the path's end to the products apart.", "values": [{"quantity": "barrier", "definition": "The energy of the saddle less that of intermediate 1.", "eV": {"r²SCAN+rVV10": 0.12, "CCSD(T) on a cluster": 0.29, "HSE06-D3(BJ)": 0.16, "rev-vdW-DF2": 0.03, "RPBE": 0.14, "ωB97M-V on a cluster": 0.25}, "agreement": "The slab's 3 methods with dispersion span 0.13 eV, or 108% of r²SCAN+rVV10's value.", "zero_point_term_to_add_eV": {"r²SCAN+rVV10": 0.01}}, {"quantity": "saddle's energy from the gas", "definition": "The energy of the saddle less that of the reactants apart. It's negative where the saddle lies below the gas's level.", "eV": {"r²SCAN+rVV10": -0.01, "CCSD(T) on a cluster": 0.14, "HSE06-D3(BJ)": -0.02, "rev-vdW-DF2": -0.12, "RPBE": 0.2, "ωB97M-V on a cluster": 0.1}, "agreement": "The slab's 3 methods with dispersion agree on the sign, and span 0.11 eV.", "zero_point_term_to_add_eV": {"r²SCAN+rVV10": 0.03}}, {"quantity": "reverse barrier", "definition": "The energy of the saddle less that of the path's end.", "eV": {"r²SCAN+rVV10": 0.72, "CCSD(T) on a cluster": 0.97, "HSE06-D3(BJ)": 0.82, "rev-vdW-DF2": 0.64, "RPBE": 0.78, "ωB97M-V on a cluster": 0.94}, "agreement": "The slab's 3 methods with dispersion span 0.18 eV, or 25% of r²SCAN+rVV10's value.", "zero_point_term_to_add_eV": {"r²SCAN+rVV10": -0.08}}, {"quantity": "largest rise", "definition": "Each method's own largest rise from one state to a later one, between the reactants and the products, among the states that it calculated. In r²SCAN+rVV10 it's from the path's end to the products apart.", "eV": {"r²SCAN+rVV10": 0.25, "CCSD(T) on a cluster": 0.29, "HSE06-D3(BJ)": 0.33, "rev-vdW-DF2": 0.26, "RPBE": 0.2, "ωB97M-V on a cluster": 0.31}, "agreement": "The slab's 3 methods with dispersion span 0.08 eV, or 32% of r²SCAN+rVV10's value.", "zero_point_term_to_add_eV": {"r²SCAN+rVV10": -0.02}}, {"quantity": "adsorption energy", "definition": "The energy of intermediate 1 less that of the reactants apart. It's negative where the gas binds, before it reacts. Only places near the reacting sites were searched.", "eV": {"r²SCAN+rVV10": -0.13, "CCSD(T) on a cluster": -0.15, "HSE06-D3(BJ)": -0.18, "rev-vdW-DF2": -0.15, "RPBE": 0.06, "ωB97M-V on a cluster": -0.15}, "agreement": "The slab's 3 methods with dispersion agree on the sign, and span 0.05 eV, or 38% of r²SCAN+rVV10's value. RPBE, without dispersion, has the opposite sign to r²SCAN+rVV10.", "zero_point_term_to_add_eV": {"r²SCAN+rVV10": 0.02}}, {"quantity": "reaction energy", "definition": "The energy of the products apart less that of the reactants apart. It's negative where the step releases energy. The surface after was relaxed from this path's end, and may not be in its lowest form.", "eV": {"r²SCAN+rVV10": -0.49, "CCSD(T) on a cluster": -0.54, "HSE06-D3(BJ)": -0.5, "rev-vdW-DF2": -0.5, "RPBE": -0.71, "ωB97M-V on a cluster": -0.54}, "agreement": "The slab's 3 methods with dispersion agree on the sign, and span 0.01 eV, or 2% of r²SCAN+rVV10's value. RPBE, without dispersion, has the same sign as r²SCAN+rVV10.", "zero_point_term_to_add_eV": {"r²SCAN+rVV10": 0.09}}, {"quantity": "reaction energy before anything leaves", "definition": "The energy of the path's end less that of the reactants apart.", "eV": {"r²SCAN+rVV10": -0.74, "CCSD(T) on a cluster": -0.83, "HSE06-D3(BJ)": -0.84, "rev-vdW-DF2": -0.76, "RPBE": -0.58, "ωB97M-V on a cluster": -0.84}, "agreement": "The slab's 3 methods with dispersion agree on the sign, and span 0.10 eV, or 14% of r²SCAN+rVV10's value. RPBE, without dispersion, has the same sign as r²SCAN+rVV10.", "zero_point_term_to_add_eV": {"r²SCAN+rVV10": 0.11}}, {"quantity": "desorption energy of what leaves", "definition": "The energy of the products apart less that of the path's end. It includes the surface's relaxation afterwards, and no barrier to it was searched for.", "eV": {"r²SCAN+rVV10": 0.25, "CCSD(T) on a cluster": 0.29, "HSE06-D3(BJ)": 0.33, "rev-vdW-DF2": 0.26, "RPBE": -0.12, "ωB97M-V on a cluster": 0.31}, "agreement": "The slab's 3 methods with dispersion agree on the sign, and span 0.08 eV, or 32% of r²SCAN+rVV10's value. RPBE, without dispersion, has the opposite sign to r²SCAN+rVV10.", "zero_point_term_to_add_eV": {"r²SCAN+rVV10": -0.02}}], "rate_constants": {"about": "log₁₀ of rates in s⁻¹ over one saddle at one site, by harmonic transition-state theory. Each takes its method's energies, and r²SCAN+rVV10's quantum vibrations of the atoms that the zero-point terms cover, with those under 50 cm⁻¹ raised to that. The spread is that of the methods with dispersion. It isn't the whole error, since tunnelling, other paths, anharmonic motion and the other atoms' entropy are left out. None is given where a barrier is too low for the theory, or from a molecule that the method binds by under 3kT. They haven't been checked against measurements, and aren't rates of growth or etching.", "tables": [{"of": "From the gas over the saddle. It's for a free site and an ideal gas at 1 Torr, and holds while adsorbed molecules mostly desorb again. None is given where they would mostly fill the site.", "rates": [{"celsius": 400, "log10_per_second": {"r²SCAN+rVV10": 3.2, "CCSD(T) on a cluster": 2.0, "HSE06-D3(BJ)": 3.2, "rev-vdW-DF2": 3.9, "RPBE": 1.6, "ωB97M-V on a cluster": 2.3}, "spread_in_decades": 1.9}, {"celsius": 600, "log10_per_second": {"r²SCAN+rVV10": 3.4, "CCSD(T) on a cluster": 2.5, "HSE06-D3(BJ)": 3.4, "rev-vdW-DF2": 4.0, "RPBE": 2.1, "ωB97M-V on a cluster": 2.7}, "spread_in_decades": 1.5}, {"celsius": 800, "log10_per_second": {"r²SCAN+rVV10": 3.5, "CCSD(T) on a cluster": 2.8, "HSE06-D3(BJ)": 3.6, "rev-vdW-DF2": 4.0, "RPBE": 2.5, "ωB97M-V on a cluster": 3.0}, "spread_in_decades": 1.2}, {"celsius": 1000, "log10_per_second": {"r²SCAN+rVV10": 3.7, "CCSD(T) on a cluster": 3.1, "HSE06-D3(BJ)": 3.7, "rev-vdW-DF2": 4.1, "RPBE": 2.8, "ωB97M-V on a cluster": 3.2}, "spread_in_decades": 1.0}]}, {"of": "Backwards from the path's end over the saddle. The molecule can desorb instead, so this doesn't rank gases by how readily they react.", "rates": [{"celsius": 400, "log10_per_second": {"r²SCAN+rVV10": 7.8, "CCSD(T) on a cluster": 6.0, "HSE06-D3(BJ)": 7.1, "rev-vdW-DF2": 8.5, "RPBE": null, "ωB97M-V on a cluster": 6.2}, "spread_in_decades": 2.5}, {"celsius": 600, "log10_per_second": {"r²SCAN+rVV10": 9.0, "CCSD(T) on a cluster": 7.6, "HSE06-D3(BJ)": 8.5, "rev-vdW-DF2": 9.5, "RPBE": null, "ωB97M-V on a cluster": 7.8}, "spread_in_decades": 1.9}, {"celsius": 800, "log10_per_second": {"r²SCAN+rVV10": null, "CCSD(T) on a cluster": null, "HSE06-D3(BJ)": 9.3, "rev-vdW-DF2": null, "RPBE": null, "ωB97M-V on a cluster": 8.8}}]}]}, "notes": ["Where two minima follow each other on the path, the saddle between them wasn't located. They can differ in conformation or in bonding."], "states": {"about": "All of these are r²SCAN+rVV10's, unless a key names another method. An atom's number is its place in the cell, and a bonded neighbour is any atom within about 1.3 times the sum of the covalent radii, which at a saddle can be a mere contact. Energies count from the surface before the step, with any arriving gas far away. An imaginary wavenumber is from DFT's curvature along a direction that the optimiser's model gave, so its size is a lower limit. Stiff vibrations are the harmonic ones above 1300 cm⁻¹, of the atoms around the reacting bonds alone. Bader's charges are left out where their basins were doubtful, and on a slab with covalent bonds between like atoms, where their signs can mislead. Löwdin's are on another scale, and are too positive by the electrons that their orbitals miss, as their mean shows. Atoms' moments are Hirshfeld's. A slab's gap and edges are those of the whole thin slab at its k-points, surface states and underside included, so they aren't the material's own. Those points omit Γ, so they can overstate even the slab's gap, and serve only to compare states. Where a molecule has no bound empty level, its LUMO is a state of its box. The dipole is the whole cell's, and is positive where its positive end is on top.", "in_order": [{"state": "the surface before the step", "is": "a minimum", "lengths_Å": {"Si11–Cl159": 2.06}, "bonded_neighbours_Å": {"Si11": "Cl159 2.06, Si23 2.36, Si27 2.36, Si12 2.42", "Cl159": "Si11 2.06"}, "loewdin_charges_e": {"Si11": 0.37, "Cl159": -0.2, "mean of all atoms": 0.04}, "gap_eV": {"r²SCAN+rVV10": 1.84, "HSE06-D3(BJ)": 2.3}, "band_edges_from_the_vacuum_eV": {"r²SCAN+rVV10": {"highest_filled": -6.37, "lowest_empty": -4.54}, "HSE06-D3(BJ)": {"highest_filled": -6.71, "lowest_empty": -4.41}}, "dipole_e_Å": -1.19}, {"state": "the arriving gas", "is": "a molecule of SiH₃", "stiff_vibrations_per_cm": [2203, 2240, 2241], "bonded_neighbours_Å": {"Si161": "H164 1.48, H162 1.48, H163 1.48"}, "loewdin_charges_e": {"Si161": 0.39, "mean of all atoms": 0.05}, "moments_muB": {"molecule": 1.0, "Si161": 0.86}, "homo_lumo_gap_eV": {"r²SCAN+rVV10": 2.72, "HSE06-D3(BJ)": 3.07}}, {"state": "the path's start", "is": "a minimum", "energy_eV": -0.12, "lengths_Å": {"Si161–Cl159": 3.78, "Si11–Cl159": 2.06}}, {"state": "intermediate 1", "is": "a minimum", "energy_eV": -0.13, "lengths_Å": {"Si161–Cl159": 3.58, "Si11–Cl159": 2.06}, "stiff_vibrations_per_cm": [2205, 2240, 2244], "bonded_neighbours_Å": {"Si11": "Cl159 2.06, Si23 2.35, Si27 2.35, Si12 2.42", "Cl159": "Si11 2.06", "Si161": "H163 1.48, H164 1.48, H162 1.48"}, "loewdin_charges_e": {"Si11": 0.36, "Cl159": -0.19, "Si161": 0.38, "mean of all atoms": 0.04}, "moments_muB": {"cell": 1.0, "Si161": 0.78}, "gap_eV": {"r²SCAN+rVV10": 1.04, "HSE06-D3(BJ)": 1.47}, "dipole_e_Å": -1.18}, {"state": "the saddle", "is": "a saddle", "energy_eV": -0.01, "lengths_Å": {"Si161–Cl159": 2.67, "Si11–Cl159": 2.18}, "angles_deg": {"Si11–Cl159–Si161": 165}, "imaginary_wavenumber_per_cm": 186, "stiff_vibrations_per_cm": [2219, 2260, 2271], "bonded_neighbours_Å": {"Si11": "Cl159 2.18, Si23 2.35, Si27 2.35, Si12 2.41", "Cl159": "Si11 2.18, Si161 2.67", "Si161": "H163 1.48, H162 1.48, H164 1.48, Cl159 2.67"}, "loewdin_charges_e": {"Si11": 0.26, "Cl159": -0.2, "Si161": 0.5, "mean of all atoms": 0.04}, "moments_muB": {"cell": 1.0, "Si161": 0.5, "Si11": 0.14}, "gap_eV": {"r²SCAN+rVV10": 0.7, "HSE06-D3(BJ)": 0.94}, "dipole_e_Å": -0.97}, {"state": "the path's end", "is": "a minimum", "energy_eV": -0.74, "lengths_Å": {"Si161–Cl159": 2.06, "Si11–Cl159": 3.48}, "stiff_vibrations_per_cm": [2247, 2257, 2271], "bonded_neighbours_Å": {"Si11": "Si23 2.34, Si27 2.34, Si12 2.40", "Cl159": "Si161 2.06", "Si161": "H163 1.48, H162 1.48, H164 1.48, Cl159 2.06"}, "loewdin_charges_e": {"Si11": 0.06, "Cl159": -0.25, "Si161": 0.78, "mean of all atoms": 0.04}, "moments_muB": {"cell": 1.0, "Si11": 0.56}, "gap_eV": {"r²SCAN+rVV10": 1.16, "HSE06-D3(BJ)": 1.49}, "dipole_e_Å": -0.97}, {"state": "the surface after the step", "is": "a minimum", "bonded_neighbours_Å": {"Si11": "Si23 2.34, Si27 2.34, Si12 2.40"}, "loewdin_charges_e": {"Si11": 0.06, "mean of all atoms": 0.04}, "moments_muB": {"cell": 1.0, "Si11": 0.6}, "gap_eV": {"r²SCAN+rVV10": 1.23, "HSE06-D3(BJ)": 1.56}, "band_edges_from_the_vacuum_eV": {"r²SCAN+rVV10": {"highest_filled": -6.12, "lowest_empty": -4.89}, "HSE06-D3(BJ)": {"highest_filled": -6.37, "lowest_empty": -4.81}}, "dipole_e_Å": -1.15}, {"state": "the leaving gas", "is": "a molecule of SiH₃Cl", "lengths_Å": {"Si161–Cl159": 2.05}, "stiff_vibrations_per_cm": [2246, 2255, 2257], "bonded_neighbours_Å": {"Cl159": "Si161 2.05", "Si161": "H164 1.48, H162 1.48, H163 1.48, Cl159 2.05"}, "loewdin_charges_e": {"Cl159": -0.26, "Si161": 0.8, "mean of all atoms": 0.06}, "homo_lumo_gap_eV": {"r²SCAN+rVV10": 7.31, "HSE06-D3(BJ)": 7.87}}]}, "structures": {"about": "Positions in Å of the reacting groups and the atoms that hold them, with the vacuum along +z. The slab is periodic in its plane, so two bonded atoms may be printed a cell apart. The minima and saddles are r²SCAN+rVV10's.", "the path's start": "Si11 8.39 7.69 14.98; Si12 10.81 7.69 14.99; Si23 7.78 5.76 13.77; Si27 7.78 9.61 13.77; Cl159 7.69 7.69 16.91; Si161 9.12 6.02 19.98; H162 10.14 5.17 19.33; H163 8.17 5.20 20.78; H164 9.75 7.07 20.82", "the saddle": "Si11 8.40 7.69 14.97; Si12 10.81 7.69 14.98; Si23 7.78 5.77 13.76; Si27 7.78 9.61 13.77; Cl159 7.61 7.60 16.99; Si161 6.50 6.83 19.29; H162 7.66 6.49 20.13; H163 5.71 5.64 18.88; H164 5.67 7.91 19.85", "the path's end": "Si11 8.41 7.69 14.95; Si12 10.80 7.69 14.98; Si23 7.78 5.77 13.77; Si27 7.78 9.61 13.77; Cl159 7.53 7.93 18.31; Si161 6.35 6.69 19.47; H162 7.20 6.12 20.53; H163 5.80 5.62 18.61; H164 5.26 7.51 20.04"}, "notes_on_the_results": {"doubts": ["One of the potential's lowest adsorbed complexes reacted as DFT relaxed it, by this step or another, so there may be a way with no barrier, or a deeper well before the saddle."]}, "run_times": ["relaxations with the learned potential PET-MAD and D3(BJ) (160 atoms): 26 s on 8 vCPUs (AMD EPYC).", "search for the step's paths with the learned potential PET-MAD and D3(BJ) (164 atoms): 1,006 s on 16 vCPUs (Intel Xeon).", "r²SCAN+rVV10 relaxation in our DFT code, with the learned potential PET-MAD choosing the steps, 5 runs (159 to 164 atoms): 49 to 700 s each on 16 vCPUs (AMD EPYC).", "r²SCAN+rVV10 single point in our DFT code, with a search for lower electronic states, 9 runs (159 to 164 atoms): 121 to 564 s each on 16 vCPUs (AMD EPYC, Intel Xeon).", "r²SCAN+rVV10 relaxation of a molecule in our DFT code, with the learned potential PET-MAD choosing the steps, 2 runs (4 to 5 atoms): 36 s each on 8 vCPUs (AMD EPYC, Intel Xeon).", "r²SCAN+rVV10 single point of a molecule in our DFT code, with a search for lower electronic states, 2 runs (4 to 5 atoms): 17 to 18 s each on 8 vCPUs (AMD EPYC).", "r²SCAN+rVV10 search for saddles and their ends in our DFT code, with the learned potential PET-MAD choosing the steps (164 atoms): 4,447 s on 16 vCPUs (AMD EPYC).", "rev-vdW-DF2 single point of a molecule in our DFT code, with a search for lower electronic states, 2 runs (4 to 5 atoms): 13 to 15 s each on 8 vCPUs (AMD EPYC).", "RPBE single point of a molecule in our DFT code, with a search for lower electronic states, 2 runs (4 to 5 atoms): 8 s each on 8 vCPUs (AMD EPYC).", "HSE06-D3(BJ) single point of a molecule in our DFT code, with a search for lower electronic states, 2 runs (4 to 5 atoms): 10 to 13 s each on 8 vCPUs (AMD EPYC).", "rev-vdW-DF2 single point in our DFT code, with a search for lower electronic states (160 atoms): 108 s on 16 vCPUs (AMD EPYC).", "RPBE single point in our DFT code, with a search for lower electronic states (160 atoms): 100 s on 16 vCPUs (AMD EPYC).", "HSE06-D3(BJ) single point in our DFT code, with a search for lower electronic states (160 atoms): 22 s on one H200.", "rev-vdW-DF2 single points on 4 structures in our DFT code, with a search for lower electronic states (164 atoms): 714 s on 16 vCPUs (AMD EPYC).", "RPBE single points on 4 structures in our DFT code, with a search for lower electronic states (164 atoms): 435 s on 16 vCPUs (AMD EPYC).", "HSE06-D3(BJ) single points on 4 structures in our DFT code, with a search for lower electronic states (164 atoms): 79 s on one H200.", "r²SCAN+rVV10 force constants by finite differences in our DFT code, 5 runs (159 to 164 atoms): 530 to 2,642 s each on 16 vCPUs (AMD EPYC).", "r²SCAN+rVV10 force constants by finite differences in our DFT code, 2 runs (4 to 5 atoms): 61 to 109 s each on 8 vCPUs (AMD EPYC).", "single points of a molecule or a capped cluster in HSE06-D3(BJ), ωB97M-V, r²SCAN+rVV10, in a triple-zeta basis, in our DFT code, 7 runs (4 to 18 atoms): 4 to 31 s each on 8 vCPUs (AMD EPYC, Intel Xeon).", "CCSD(T) of a molecule or a capped cluster in a triple-zeta basis, with MP2 in a quadruple-zeta one, in our DFT code, 4 runs (4 to 14 atoms): 4 to 178 s each on 8 vCPUs (AMD EPYC, Intel Xeon).", "CCSD(T) of a molecule or a capped cluster in a triple-zeta basis, with MP2 in a quadruple-zeta one, in our DFT code, 3 runs (18 atoms): 120 to 148 s each on 16 vCPUs (AMD EPYC)."]}